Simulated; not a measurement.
{"formula": "La10GaSi5", "space_group": "C2", "property": "relaxed structure and formation energy", "method": {"name": "r²SCAN", "program": "dft", "known_error": "On alloys and other crystals with few anions or none in our tests, it missed measured formation enthalpies by 0.05 eV per atom and volumes by 1.5% on average. Its competing phases and elements may have used any of our builds. Put on one zero, their energies agreed within 0.13 meV per atom in nine of ten, but about one magnetic run in fifty ended in another state."}, "notes": ["A learned potential took the relaxation's first steps, and DFT finished it. No distortion of lower symmetry was looked for, except any that an order of spins or orbitals brings, so the crystal may be unstable against one.", "The hull is built from a list of measured and predicted phases of these elements, in the same method. Most of those were relaxed by a learned potential and then loosely by DFT, which in a few left the potential's cell as it was.", "The states at the Fermi level are averaged over about 0.1 eV.", "A label such as La1 counts that element's sites, in the structure's order.", "The formation energy is relative to double hcp La, α-Ga and diamond Si."], "caution": "Some of these results are doubtful; see the notes after them.", "structure": {"cell": {"a": 11.329, "b": 11.339, "c": 9.115, "beta": 128.36}, "sites": [["La", "4c", 0.0334, 0, 0.7096], ["La", "4c", 0.1396, 0.3167, 0.2921], ["La", "4c", 0.1539, 0.6662, 0.2939], ["La", "4c", 0.1763, 0.4865, 0.7098], ["La", "4c", 0.2219, 0.7417, 0.9373], ["Ga", "2a", 0, 0.8753, 0], ["Si", "2a", 0, 0.108, 0], ["Si", "2b", 0, 0.243, 0.5], ["Si", "2b", 0, 0.7428, 0.5], ["Si", "4c", 0.1129, 0.4924, 0.9996]], "relaxed_in": "r²SCAN", "before_relaxation": {"source": "a guess, made by putting other elements into another crystal's structure, and relaxing or resizing it with learned potentials", "space_group": "Fmm2", "cell": {"a": 11.345, "b": 13.779, "c": 11.317}, "sites": [["La", "8c", 0, 0.1494, 0], ["La", "8c", 0, 0.1509, 0.3537], ["La", "8d", 0.2481, 0, 0.4298], ["La", "16e", 0.1819, 0.149, 0.6755], ["Ga", "4a", 0, 0, 0.7879], ["Si", "4a", 0, 0, 0.5617], ["Si", "8b", 0.25, 0.25, 0.4254], ["Si", "8d", 0.1105, 0, 0.1777]]}}, "values": {"formation_energy_eV_per_atom": -0.659, "energy_above_hull_meV_per_atom": 0, "cohesive_energy_eV_per_atom": 4.75, "band_gap_eV": 0.0, "states_at_fermi_level_per_eV_per_atom": 0.78, "unenhanced_sommerfeld_coefficient_mJ_per_K2_per_mol_of_atoms": 1.84, "density_g_per_cm3": 5.78, "volume_Å3_per_atom": 28.69, "magnetic_order": "antiferromagnetic", "kind_of_order_is_decided_in_this_method": true, "net_moment_μB_per_formula_unit": 0.0, "dimensions_of_bonding": 3, "is_polar": true, "nearest_neighbours_Å": {"Si–Si": 2.56, "Ga–Si": 2.64, "La–Si": 3.12}, "neighbours": {"La1 and La3": "4 Si at 3.12 to 3.38 Å, 1 Ga at 3.17 to 3.22 Å and 10 La at 3.40 to 4.26 Å", "La2": "5 Si at 3.13 to 3.37 Å and 11 La at 3.41 to 4.29 Å", "La4": "4 Si at 3.14 to 3.37 Å, 1 Ga at 3.16 Å and 11 La (2 at 3.41 and 9 at 3.84 to 4.29 Å)", "La5": "5 Si (4 at 3.13 to 3.27 and 1 at 4.02 Å), 1 Ga at 3.27 Å and 8 La at 3.41 to 3.87 Å", "Ga": "1 Si at 2.64 Å and 8 La at 3.16 to 3.27 Å", "Si1": "1 Ga at 2.64 Å and 8 La (2 at 3.15, 2 at 3.16 and 4 at 3.21 Å)", "Si2": "10 La (8 at 3.24 and 2 at 4.02 Å)", "Si3": "10 La (2 at 3.13, 6 at 3.37 and 2 at 3.38 Å)", "Si4": "1 Si at 2.56 Å and 8 La at 3.12 to 3.27 Å"}, "lowest_mixture_of_other_formulas": [{"formula": "La5Si3", "space_group": "I4/mcm", "share_of_atoms": 0.833, "formation_energy_eV_per_atom": -0.676, "structure_is_from": "the Materials Project"}, {"formula": "La5Ga3", "space_group": "P4/ncc", "share_of_atoms": 0.167, "formation_energy_eV_per_atom": -0.557, "structure_is_from": "the Materials Project"}], "energy_above_that_mixture_meV_per_atom": -3}, "notes_on_the_results": {"notes": ["The crystal's relaxation began in space group Fmm2 with 16 atoms in the primitive cell, and didn't keep that symmetry.", "Another structure of this formula, one built by analogy with a form of Ce₁₀NiSi₅, in space group Fmm2, lies 6 meV per atom above the crystal.", "DFT often gives a metal weak moments that the real one lacks, so this one's may not be real.", "Against the structure on which the magnetic orders were first compared, the lowest one's relaxation strains the crystal by up to 2.3% and shifts atoms by up to 0.44 Å."]}, "run_times": {"relaxation_and_ground_state": ["The learned potential PET-MAD, first guess at the structure, which DFT may not use (16 atoms): 10 s on 4 vCPUs (AMD EPYC).", "r²SCAN single point, 4 runs (16 atoms): from 25 s (5×5×5 k-mesh, light settings) to 73 s (3×3×3 k-mesh, spin-polarised) on 4 vCPUs (AMD EPYC), summing to 2.8 min.", "r²SCAN single point, 30 runs: from 22 s (16 atoms, 6×6×6 k-mesh) to 5.3 min (32 atoms, 108 k-points, spin-polarised) on 16 vCPUs (AMD EPYC), summing to 47 min.", "r²SCAN relaxation, 6 runs (spin-polarised): from 1.8 min (16 atoms, 5×5×5 k-mesh, 5 steps) to 11 min (32 atoms, 60 k-points, 9 steps) on 16 vCPUs (AMD EPYC), summing to 31 min.", "r²SCAN single point with band energies (32 atoms, 108 k-points, bands at 169 k-points, spin-polarised): 11 min on 16 vCPUs (AMD EPYC).", "Together these used 24 vCPU-hours."]}}